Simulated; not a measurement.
{"formula": "BaPtO2", "space_group": "Cmcm", "property": "elastic stiffness", "method": {"name": "r²SCAN, from the stresses under strains of about 1% with the atoms relaxed, at 0 K", "program": "dft", "known_error": "In our tests of r²SCAN on semiconductors and insulators without moments, the bulk modulus was typically 6% from the measured one (167 crystals), and the shear modulus 4%, mostly too high (57)."}, "notes": ["The constants are the independent ones, in Voigt's notation, with x along a and y in the plane of a and b.", "The values leave out spin–orbit coupling."], "caution": "Some of these results are doubtful; see the notes after them.", "structure": {"cell": {"a": 5.78, "b": 9.085, "c": 5.567}, "sites": [["Ba", "4c", 0, 0.345, 0.25], ["Pt", "4a", 0, 0, 0], ["O", "8g", 0.2272, 0.0816, 0.25]], "relaxed_in": "r²SCAN", "starting_structure": "a calculated one from the Alexandria database"}, "values": {"bulk_modulus_GPa": null, "shear_modulus_GPa": null, "young_modulus_GPa": null, "poisson_ratio": null, "elastically_stable": false, "elastic_constants_GPa": {"C11": 117, "C12": 60.3, "C13": 14.7, "C22": 152, "C23": 43.3, "C33": 97.0, "C44": 12.4, "C55": -23.8, "C66": 38.3}, "density_g_per_cm3": 8.28}, "ground_state": {"method": "r²SCAN", "program": "dft", "energy_above_hull_meV_per_atom": 75, "magnetic_order": "none"}, "notes_on_the_results": {"notes": ["The crystal is mechanically unstable, and has no moduli: the strain ε₅ lowers its energy.", "The remaining notes are on the crystal's structure and ground state.", "Another structure of this formula, one from our own calculations in space group Cmcm too but with its atoms arranged differently, lies 29 meV per atom below the crystal.", "In our tests on compounds of Rh, Ir, Pd, Pt or Au with oxygen or a halogen, so narrow a gap in r²SCAN was typically 45 to 65% narrower than HSE06's, which may itself be too wide."]}, "run_times": {"this_property": ["r²SCAN relaxation in a fixed cell for the elastic constants, 6 runs (8 atoms, 128 k-points, 4 steps): 7 to 13 s each on 16 vCPUs (AMD EPYC), summing to 54 s.", "r²SCAN relaxation in a fixed cell for the elastic constants (8 atoms, 128 k-points, 3 steps): 14 s on 4 vCPUs (AMD EPYC).", "Together these used 15 vCPU-minutes."]}}